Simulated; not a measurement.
{"formula": "FrHTe", "space_group": "Amm2", "property": "refractive index and optical absorption", "method": {"name": "r²SCAN+rVV10 by independent particles, moved to HSE06's gap, without excitons, local fields, phonons or spin–orbit coupling", "program": "dft", "known_error": "In our tests on 54 crystals with direct gaps over 1.2 eV, it missed the refractive index measured below the gap by 3% on average, while Abbe numbers were about a quarter too high, and absorption near the edge was often only half the measured."}, "notes": ["Local fields, which are strong in a molecule or a molecular ion, would lower the index most along its bonds, and can halve the birefringence. If p, d or f levels of Te form a band edge, spin–orbit coupling mixes them, which can brighten a weak or forbidden transition, though not one that parity forbids, and can shrink the spread between polarisations.", "The onsets share the error of HSE06's gap. In our tests on 150 semiconductors to which it gave 1 to 4 eV, HSE06 missed the measured gap by 0.3 eV on average, and was up to about 1 eV too narrow in ionic ones.", "Coordinates of k are in the reciprocal axes of the conventional cell.", "The remaining notes are on the crystal's structure and ground state.", "Nearly all the compounds of Fr from which the hull is built are copies of like elements' compounds, so a missing competing phase is likelier than usual.", "Without spin–orbit coupling, a narrow gap in r²SCAN+rVV10 of a compound of Sb, Te, Hg or Tl can be too wide as well as too narrow."], "caution": "Some of these results are doubtful; see the notes after them.", "values": {"refractive_index_at_long_wavelengths": 2.16, "electronic_permittivity": 4.65, "refractive_index_at_589_nm": 2.36, "refractive_index_at_589_nm_by_polarisation": {"along a": 2.91, "along b": 2.05, "along c": 2.02}, "birefringence_at_long_wavelengths": 0.554, "birefringence_at_589_nm": 0.885, "abbe_number": null, "onset_of_direct_absorption_at_1_per_μm_eV": 2.95, "onset_above_band_gap_eV": 1.76, "onset_of_direct_absorption_at_10_per_μm_eV": 3.12, "direct_absorption_at_589_nm_per_μm": 0.51, "efficiency_of_an_ideal_solar_cell_0.5_μm_thick_by_direct_absorption_percent": 6.6}, "structure": {"cell": {"a": 6.507, "b": 6.161, "c": 10.9}, "sites": [["Fr", "2a", 0, 0, 0], ["Fr", "2b", 0.5, 0, 0.3381], ["H", "4d", 0, 0.0611, 0.3028], ["Te", "4c", 0.2839, 0, 0.669]], "relaxed_in": "r²SCAN+rVV10", "starting_structure": "a guess, made by putting other elements into another crystal's structure, with its cell estimated from like compounds, by learned potentials and a fit to DFT's volumes"}, "ground_state": {"method": "r²SCAN+rVV10", "program": "dft", "energy_above_hull_meV_per_atom": 13, "magnetic_order": "none"}, "notes_on_the_results": {"notes": ["Every transition is moved up by 0.52 eV, which makes the least direct gap 1.59 eV, as in HSE06. The band gap in HSE06 is 1.18 eV, and without phonons nothing is absorbed between the two.", "The transition across r²SCAN+rVV10's least direct gap, at a point near k = (0.5, 0.34, 0.96), is forbidden or nearly so: its Kane energy 2|p|²/m is under 0.01 eV. The first transition at that point whose mean Kane energy is 1 eV or more lies 1.61 eV higher.", "Direct absorption that is under 1 per μm, but can still matter in a thick piece, begins at the least direct gap of 1.59 eV.", "Some polarisation reaches 1 per μm at 2.93 eV, and at 3.52 eV all of them do, a spread of 0.59 eV. By axis, it is first reached at 2.93 eV along a, 3.41 eV along b and 3.52 eV along c.", "Up to 9 eV, the mean ε₂, smoothed by 0.1 eV, has peaks of 8.9 at 3.2 eV, 6.0 at 5.4 eV and 3.6 at 7.8 eV.", "Light of 589 nm lies above the direct gap, so the index there is the real part of a complex one, which we haven't tested and which can change fast with the wavelength. The mean index rises by 0.2000 from 656 to 486 nm, for an Abbe number of 6.8, which doesn't count, since the crystal absorbs at or near those wavelengths.", "Sunlight (AM1.5G) offers 40.8 mA/cm² above the band gap of 1.18 eV, of which a film 500 nm thick on a mirror, with no reflection at its front, absorbs 8.5 by direct transitions. With only the radiative loss of a perfect absorber with that gap, a film's efficiency would be 6.6%. With so indirect a gap a real film also absorbs with a phonon's help, as silicon does, and could be far more efficient.", "Spin–orbit coupling, which is left out, narrows the least direct gap by 0.18 eV, and may move the onsets by as much. The absorption at 589 nm could then be much stronger."]}, "run_times": {"this_property": ["HSE06 single point with band energies (6 atoms, 90 k-points, bands at 10 k-points): 24 s on 16 vCPUs (Intel Xeon).", "r²SCAN+rVV10 single point with independent-particle optics, 2 runs (6 atoms, 144 k-points): 45 s (1 k-point for the optics, 11 empty bands) and 12 min (38 empty bands, k·p interpolation between the k-points) on 4 vCPUs (Intel Xeon).", "Together these used 58 vCPU-minutes."]}}